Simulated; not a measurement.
{"material": "amorphous Al₀.₉Ta₀.₁O₁.₆ on 4H-SiC", "family": "amorphous insulators on GaN and silicon carbide", "design": {"channel": "4H-SiC", "host": "Al", "guest": "Ta", "share": 0.1, "nitrogen": 0}, "what": "one cell of amorphous Al₀.₉Ta₀.₁O₁.₆", "formula": "Al41Ta5O74", "method": "Quenched from the melt with the learned potential PET-MAD, which also gave the vibrations, and relaxed with its cell in r²SCAN (our DFT code). The gap with vibrations is from one snapshot, so its difference from the gap at rest is noisy. A gap is at Γ. It passes over one filled level for every 20 anions, and up to as many empty ones that are spread over fewer than ten atoms. Our DFT code is version 0.2.0, and VASP is version 6.6.1, in our patched build r10. PET-MAD gives forces in two ways, as the gradient of its energy and by a quicker direct prediction, which needn't agree with it. This cell was quenched with the gradient, and the glasses in the method's own check against measurements with the direct forces. The optical permittivity is from r²SCAN in VASP.", "check_against_measurements": {"summary": "Barriers for holes were compared with 18 photoemission values from three groups, mostly of simple oxides on GaN. A change of insulator within one group's values was 0.63 eV off, against 1.03 eV for predicting no change, but among the metal oxides alone it was hardly better than predicting no change. Barriers for electrons failed the same check (1.6 eV off, no better than no change), and oxynitrides, the interface's own dipole and the other properties are unchecked.", "properties": {"barrier for holes": {"bar": "missed, with an error in a change of 0.63 eV, where 0.5 was allowed and predicting no change gives 1.03", "least_change_taken_as_resolved": "0.65 eV"}}, "failed": {"barrier for electrons": "an error in a change of 1.63 eV, against a bar of 0.50 and 1.60 for predicting no change"}}, "known_limit": "Against 12 measured cases on GaN and SiC, ten of this method's conduction edges were within about 0.8 eV, as often high as low. MgO's was about 3 eV too low, and that of an oxide of Al and Ti 1.5 eV too high. So a change in the barrier for electrons between insulators was no better than predicting none.", "caveats": ["By our own rule, a cell is partly crystallised if its cations' strongest Bragg peak is over half a perfect crystal's. Glassy ones have 0.15 to 0.4 of it, and some lie between.", "The hybrid's gaps of these glasses can miss those of real films by about 2 eV either way. Silica's is 9.9 eV against a measured 8.9 (Afanas'ev and Stesmans, 2000), and MgO's barriers on GaN are 2.3 eV for holes and 0.1 for electrons, against a measured 1.2 and 2.8 (Supardan and colleagues, 2019)."], "quench_ps": 14.1, "partly_crystallised": false, "density_g_cm3": 3.568, "optical_permittivity_zz": 2.748, "gap_ev": {"r2scan": 4.536, "hse06": 5.64, "dielectric_dependent_pbe0": 7.52, "dielectric_dependent_pbe0_with_vibrations": 7.176}, "cations": {"Al": {"anions_around": 4.415, "median_bond_angstrom": 1.792}, "Ta": {"anions_around": 5.6, "median_bond_angstrom": 1.946}}, "largest_force_left_ev_angstrom": 0.032, "structure_from_learned_potential": {"lattice_angstrom": [[11.374, 0.0, 0.0], [0.0, 11.374, 0.0], [0.0, 0.0, 11.374]], "sites_fractional": [["O", 0.4571, 0.8605, 0.0561], ["O", 0.3287, 0.1063, 0.4659], ["O", 0.1129, 0.4483, 0.3326], ["O", 0.9889, 0.7088, 0.6232], ["O", 0.3985, 0.8386, 0.5348], ["Al", 0.8589, 0.9345, 0.3027], ["Al", 0.0345, 0.3266, 0.5641], ["O", 0.7563, 0.3783, 0.6224], ["O", 0.9546, 0.2573, 0.262], ["O", 0.2222, 0.712, 0.7538], ["O", 0.421, 0.0886, 0.9197], ["O", 0.5527, 0.92, 0.3058], ["Al", 0.6572, 0.7999, 0.2866], ["O", 0.1524, 0.3489, 0.1134], ["Al", 0.8444, 0.3711, 0.7437], ["O", 0.3844, 0.0055, 0.6778], ["Al", 0.6842, 0.3313, 0.9963], ["O", 0.1077, 0.2076, 0.4738], ["O", 0.5352, 0.8819, 0.8094], ["Al", 0.6975, 0.7501, 0.5093], ["Al", 0.9108, 0.6567, 0.2338], ["Ta", 0.0093, 0.4128, 0.2106], ["Al", 0.5951, 0.3045, 0.2766], ["Al", 0.4686, 0.7058, 0.0106], ["Al", 0.804, 0.207, 0.2381], ["O", 0.2053, 0.7363, 0.2194], ["O", 0.7359, 0.0651, 0.2901], ["O", 0.977, 0.2894, 0.7108], ["Al", 0.4396, 0.5525, 0.2462], ["O", 0.7962, 0.6369, 0.5545], ["Ta", 0.1301, 0.9149, 0.9037], ["O", 0.9615, 0.0218, 0.3655], ["O", 0.2942, 0.284, 0.341], ["Al", 0.7662, 0.1375, 0.8406], ["O", 0.5266, 0.1746, 0.3391], ["Al", 0.2835, 0.3532, 0.2011], ["Ta", 0.1818, 0.6175, 0.3229], ["O", 0.366, 0.6376, 0.3561], ["O", 0.5452, 0.0693, 0.1176], ["O", 0.0626, 0.5899, 0.1665], ["Al", 0.7001, 0.0415, 0.1124], ["Al", 0.9885, 0.1637, 0.394], ["Al", 0.2641, 0.349, 0.7499], ["Al", 0.6781, 0.6211, 0.0862], ["O", 0.686, 0.2659, 0.1407], ["Al", 0.0548, 0.1993, 0.8109], ["O", 0.5312, 0.3836, 0.715], ["O", 0.7926, 0.7642, 0.7847], ["O", 0.3658, 0.2329, 0.7654], ["O", 0.8571, 0.0982, 0.1293], ["Al", 0.2808, 0.6181, 0.8658], ["O", 0.7358, 0.6769, 0.2222], ["Al", 0.6839, 0.0694, 0.6325], ["Al", 0.4435, 0.9354, 0.9219], ["Al", 0.9338, 0.0545, 0.0077], ["O", 0.2124, 0.3341, 0.6062], ["O", 0.9963, 0.6571, 0.3708], ["O", 0.9112, 0.2545, 0.4905], ["O", 0.085, 0.0282, 0.0124], ["O", 0.4517, 0.5958, 0.5818], ["Al", 0.5023, 0.8953, 0.647], ["Al", 0.7996, 0.6239, 0.7123], ["O", 0.3161, 0.6774, 0.0094], ["Al", 0.3115, 0.973, 0.5425], ["O", 0.2933, 0.9232, 0.8747], ["O", 0.1508, 0.3197, 0.8586], ["O", 0.4492, 0.6568, 0.8463], ["O", 0.5428, 0.2858, 0.9473], ["O", 0.5159, 0.429, 0.2801], ["O", 0.649, 0.5956, 0.7569], ["Al", 0.2519, 0.2422, 0.4841], ["O", 0.7172, 0.4824, 0.0171], ["O", 0.7032, 0.1509, 0.5073], ["O", 0.9638, 0.4217, 0.0223], ["Al", 0.8395, 0.8149, 0.0718], ["Al", 0.4435, 0.7039, 0.4698], ["O", 0.1623, 0.0919, 0.7906], ["O", 0.586, 0.7129, 0.407], ["Al", 0.4613, 0.9543, 0.1846], ["O", 0.3277, 0.4857, 0.7853], ["O", 0.8514, 0.6623, 0.0365], ["O", 0.7097, 0.0742, 0.9629], ["O", 0.6158, 0.7826, 0.6385], ["O", 0.5858, 0.985, 0.5474], ["Al", 0.3164, 0.0833, 0.7948], ["Al", 0.7657, 0.2919, 0.4982], ["O", 0.7328, 0.3076, 0.3468], ["Al", 0.6306, 0.7519, 0.8094], ["Al", 0.4692, 0.1788, 0.0384], ["Al", 0.5194, 0.253, 0.7933], ["Al", 0.9489, 0.6062, 0.5095], ["O", 0.1066, 0.784, 0.9923], ["O", 0.3389, 0.0237, 0.2336], ["O", 0.386, 0.2521, 0.143], ["Al", 0.374, 0.1498, 0.3083], ["Al", 0.1137, 0.4124, 0.9763], ["O", 0.1915, 0.6721, 0.4905], ["O", 0.8691, 0.517, 0.8062], ["Al", 0.1712, 0.6678, 0.0734], ["O", 0.9219, 0.8192, 0.2052], ["O", 0.6288, 0.1549, 0.7481], ["O", 0.7659, 0.8462, 0.3989], ["O", 0.5218, 0.6228, 0.1335], ["O", 0.7181, 0.8872, 0.1453], ["Al", 0.8622, 0.5248, 0.9651], ["Ta", 0.4915, 0.5388, 0.7251], ["O", 0.1726, 0.9145, 0.5686], ["O", 0.8841, 0.9108, 0.957], ["O", 0.876, 0.4978, 0.2395], ["Al", 0.6168, 0.0553, 0.3993], ["O", 0.2943, 0.508, 0.2058], ["O", 0.6275, 0.718, 0.9675], ["Al", 0.8748, 0.894, 0.7975], ["Ta", 0.1426, 0.7619, 0.6201], ["O", 0.0282, 0.8847, 0.7726], ["O", 0.9962, 0.4726, 0.5551], ["O", 0.7711, 0.2999, 0.8672], ["O", 0.9291, 0.138, 0.8786], ["O", 0.1577, 0.5541, 0.9469], ["O", 0.7964, 0.0137, 0.729]]}, "structure_after_r2scan": {"lattice_angstrom": [[11.837, 0.098, 0.244], [0.098, 11.324, -0.113], [0.244, -0.113, 11.099]], "sites_fractional": [["O", 0.459, 0.8589, 0.0528], ["O", 0.322, 0.1031, 0.4674], ["O", 0.118, 0.4446, 0.3333], ["O", 0.9908, 0.7216, 0.6074], ["O", 0.4101, 0.8388, 0.5277], ["Al", 0.866, 0.9164, 0.3027], ["Al", 0.0298, 0.3275, 0.5687], ["O", 0.7701, 0.4096, 0.6399], ["O", 0.9464, 0.2667, 0.2792], ["O", 0.2175, 0.7136, 0.7538], ["O", 0.4261, 0.0912, 0.9198], ["O", 0.5588, 0.9309, 0.3028], ["Al", 0.6604, 0.8154, 0.2869], ["O", 0.1534, 0.3434, 0.1145], ["Al", 0.8509, 0.3656, 0.7608], ["O", 0.3842, 0.0029, 0.6791], ["Al", 0.6793, 0.337, 0.0001], ["O", 0.0937, 0.2063, 0.4678], ["O", 0.5276, 0.875, 0.8042], ["Al", 0.7039, 0.7385, 0.502], ["Al", 0.9566, 0.6522, 0.2149], ["Ta", 0.0147, 0.4079, 0.2181], ["Al", 0.5963, 0.318, 0.2934], ["Al", 0.4602, 0.7033, 0.994], ["Al", 0.8, 0.2306, 0.2456], ["O", 0.2049, 0.7353, 0.2188], ["O", 0.7168, 0.1066, 0.2966], ["O", 0.9791, 0.291, 0.72], ["Al", 0.4347, 0.5495, 0.2386], ["O", 0.8034, 0.6287, 0.5418], ["Ta", 0.1232, 0.9179, 0.904], ["O", 0.9411, 0.0221, 0.3692], ["O", 0.2854, 0.282, 0.3461], ["Al", 0.7677, 0.1278, 0.8422], ["O", 0.5172, 0.194, 0.3543], ["Al", 0.2742, 0.3489, 0.2053], ["Ta", 0.191, 0.6166, 0.324], ["O", 0.3724, 0.6507, 0.3451], ["O", 0.5552, 0.073, 0.1143], ["O", 0.085, 0.578, 0.1599], ["Al", 0.707, 0.063, 0.1335], ["Al", 0.9726, 0.162, 0.4026], ["Al", 0.2593, 0.3423, 0.7486], ["Al", 0.6499, 0.6195, 0.0681], ["O", 0.6813, 0.2821, 0.1492], ["Al", 0.0524, 0.1935, 0.8153], ["O", 0.532, 0.3698, 0.7092], ["O", 0.7888, 0.744, 0.7697], ["O", 0.363, 0.2312, 0.7695], ["O", 0.8565, 0.1291, 0.1323], ["Al", 0.2818, 0.614, 0.8541], ["O", 0.7086, 0.717, 0.1677], ["Al", 0.6855, 0.0661, 0.6375], ["Al", 0.4348, 0.9346, 0.9192], ["Al", 0.9036, 0.0473, 0.0041], ["O", 0.1979, 0.3224, 0.6101], ["O", 0.0198, 0.6573, 0.366], ["O", 0.9004, 0.2538, 0.5102], ["O", 0.055, 0.023, 0.0124], ["O", 0.4617, 0.5859, 0.5631], ["Al", 0.5044, 0.8964, 0.6414], ["Al", 0.7846, 0.5802, 0.6972], ["O", 0.3139, 0.6821, 0.9995], ["Al", 0.3167, 0.968, 0.5425], ["O", 0.2873, 0.9352, 0.8873], ["O", 0.148, 0.3133, 0.86], ["O", 0.4403, 0.6454, 0.8327], ["O", 0.5445, 0.288, 0.9526], ["O", 0.5183, 0.4416, 0.2887], ["O", 0.6373, 0.5878, 0.7403], ["Al", 0.2341, 0.2301, 0.4842], ["O", 0.7223, 0.4871, 0.0199], ["O", 0.6917, 0.1735, 0.5277], ["O", 0.9694, 0.4162, 0.0271], ["Al", 0.833, 0.7997, 0.0857], ["Al", 0.4556, 0.7025, 0.4589], ["O", 0.1621, 0.0883, 0.7926], ["O", 0.5964, 0.7117, 0.3958], ["Al", 0.4715, 0.9577, 0.1814], ["O", 0.3256, 0.4789, 0.7677], ["O", 0.8911, 0.6548, 0.05], ["O", 0.7372, 0.0625, 0.9756], ["O", 0.6172, 0.7829, 0.6276], ["O", 0.588, 0.9939, 0.5475], ["Al", 0.3121, 0.0821, 0.8008], ["Al", 0.7632, 0.309, 0.5142], ["O", 0.7285, 0.3332, 0.3631], ["Al", 0.6341, 0.7488, 0.7905], ["Al", 0.4722, 0.1793, 0.0431], ["Al", 0.5136, 0.244, 0.7977], ["Al", 0.9557, 0.6093, 0.5037], ["O", 0.1112, 0.7864, 0.9937], ["O", 0.3518, 0.0292, 0.2311], ["O", 0.3843, 0.2531, 0.1482], ["Al", 0.3774, 0.1576, 0.3089], ["Al", 0.1154, 0.4129, 0.9786], ["O", 0.1986, 0.669, 0.4941], ["O", 0.8652, 0.5124, 0.8171], ["Al", 0.1774, 0.6697, 0.067], ["O", 0.9313, 0.8049, 0.2086], ["O", 0.6296, 0.1451, 0.7649], ["O", 0.7683, 0.8391, 0.399], ["O", 0.5048, 0.6053, 0.1093], ["O", 0.7602, 0.9201, 0.1789], ["Al", 0.8695, 0.5224, 0.9773], ["Ta", 0.4882, 0.5272, 0.7106], ["O", 0.1818, 0.9137, 0.5675], ["O", 0.8746, 0.889, 0.9582], ["O", 0.8933, 0.5113, 0.2481], ["Al", 0.6114, 0.0817, 0.4102], ["O", 0.297, 0.5016, 0.21], ["O", 0.6145, 0.7097, 0.947], ["Al", 0.8724, 0.8708, 0.7942], ["Ta", 0.1386, 0.7665, 0.6229], ["O", 0.0266, 0.8777, 0.7725], ["O", 0.9958, 0.4746, 0.5544], ["O", 0.7696, 0.2912, 0.8737], ["O", 0.9251, 0.127, 0.8674], ["O", 0.1673, 0.5491, 0.9418], ["O", 0.7925, 0.9993, 0.7272]]}, "run_times": ["r²SCAN and HSE06 on the channel's crystal in our DFT code (8 atoms): 8 s on 16 vCPUs (Intel Xeon).", "melt and quench of the insulator on the channel with PET-MAD, 10 runs (289 atoms): 625 to 1,471 s each on 16 vCPUs (AMD EPYC, Intel Xeon).", "r²SCAN relaxation of the stack in our DFT code, 10 runs (385 atoms): 147 to 243 s each on 16 vCPUs (AMD EPYC).", "melt, quench and vibrations of the glass with PET-MAD, on its energy's gradient, 6 runs (120 atoms): 2,343 to 4,882 s each on 4 vCPUs (AMD EPYC, Intel Xeon).", "r²SCAN relaxation of the glass in our DFT code, 6 runs (120 atoms): 90 to 386 s each on 16 vCPUs (AMD EPYC, Intel Xeon).", "levels of the glass in our DFT code, once with HSE06 and twice with dielectric-dependent PBE0, 6 runs (120 atoms): 142 to 368 s each on 16 vCPUs (AMD EPYC)."]}